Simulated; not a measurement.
{"formula": "RuIrGaGe", "space_group": "F-43m", "property": "Bader charges", "method": {"name": "r²SCAN, with Bader's analysis of the density", "program": "our DFT code", "known_error": "In our tests on over 100 crystals, our DFT code's and VASP's mean charges of an element differed by 0.01 e in the median, and by about 0.3 e at most, in perchlorates, where our DFT code's match a calculation with all the electrons."}, "notes": ["A Bader charge is not an oxidation state: in a salt it's usually smaller, and in an alloy it also counts how the atoms share the space.", "Our own script averages the atoms' charges, and gives any maximum of the density on a bond between two like atoms of a non-metal or metalloid to those atoms.", "Electrons between the atoms, as in an electride, count as an atom's unless the density has a maximum there.", "The values leave out spin–orbit coupling."], "structure": {"cell": {"a": 6.039}, "sites": [["Ru", "4a", 0, 0, 0], ["Ir", "4b", 0.5, 0.5, 0.5], ["Ga", "4c", 0.25, 0.25, 0.25], ["Ge", "4d", 0.75, 0.75, 0.75]], "relaxed_in": "r²SCAN", "starting_structure": "a calculated one from the Alexandria database"}, "values": {"mean_charges_e": {"Ru": -0.34, "Ir": -0.94, "Ga": 0.74, "Ge": 0.54}, "mean_basin_volumes_Å3": {"Ru": 15.3, "Ir": 17.9, "Ga": 10.2, "Ge": 11.7}}, "ground_state": {"method": "r²SCAN", "program": "our DFT code", "energy_above_hull_meV_per_atom": 82, "magnetic_order": "none"}, "run_times": {"this_property": ["Our DFT code, r²SCAN single point with Bader charges (4 atoms, 16×16×16 k-mesh): 18 s on 4 vCPUs (Intel Xeon)."]}}